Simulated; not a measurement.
{"formula": "La2Pd5Sn2", "space_group": "P4/mmm", "property": "optical response and colour of a metal", "method": {"name": "r²SCAN", "program": "dft", "known_error": "In our tests on 21 metals, its reflectance near 633 nm missed the measured one by 4 percentage points in the median, but by 19 to 28 in copper, TiN and AuAl₂, and in an earlier test by 38 in VN."}, "notes": ["The spectrum is that of independent particles, without local fields or spin–orbit coupling. The free electrons' damping isn't calculated, but taken as 0.1 eV. The transitions between bands are smeared by 0.1 eV, and their lifetimes, which would smooth peaks and dips, are left out.", "A reflectance is a flat surface's at normal incidence, and the colour is that of its mirror reflection in daylight. They and ε are means over polarisations. The film is free-standing and has that mean ε, and the sunlight is AM1.5G. The sphere is far smaller than the wavelength, and a value for a range is a mean over photon energy.", "r²SCAN misplaces the f levels of La, so the transitions from or to them are unreliable.", "The lowest plasmon is taken as the first energy at which ε₁ rises through zero with an ε₂ under 2, or under 5 if that zero is sharp. The strongest peak of energy loss can lie far higher. Over 8 eV ε₁ often grazes zero, so the plasmon can be many eV wide, and another zero could have counted. Its energy hasn't been tested against measurement."], "values": {"unscreened_plasma_energy_of_free_electrons_eV": 4.1, "polarisation_of_plasmon_and_onset": "none, as they are those of the mean ε", "lowest_plasmon_eV": 11.41, "interband_onset_eV": null, "reflectance_percent": {"450 nm": 46, "550 nm": 48, "633 nm": 55, "650 nm": 55}, "permittivity_at_633_nm": {"ε1": -2.7, "ε2": 18}, "interband_ε2": {"0.5 eV": 26, "0.75 eV": 16, "1 eV": 19, "1.25 eV": 39, "1.5 eV": 22, "2 eV": 17, "3 eV": 11, "5 eV": 6.9}, "plasmonic_quality_−ε1/ε2_at_633_nm": 0.15, "colour_CIELAB": {"L*": 76, "a*": 6, "b*": 4, "C*": 7}, "sunlight_absorbed_by_an_opaque_piece_percent": 45, "daylight_through_a_10_nm_film_percent": 32, "width_of_hyperbolic_range_eV": 0.0, "absorption_of_a_small_sphere_in_water_um2_per_um3": {"400 to 700 nm": 19, "700 to 1350 nm": 5.7}, "mean_interband_ε2_from_800_to_2500_nm": 24}, "structure": {"cell": {"a": 4.598, "c": 9.052}, "sites": [["La", "1a", 0, 0, 0], ["La", "1b", 0, 0, 0.5], ["Pd", "1c", 0.5, 0.5, 0], ["Pd", "4i", 0, 0.5, 0.2066], ["Sn", "2h", 0.5, 0.5, 0.344]], "relaxed_in": "r²SCAN", "starting_structure": "a guess, made by putting other elements into a known structure and scaling its cell"}, "ground_state": {"method": "r²SCAN", "program": "dft", "energy_above_hull_meV_per_atom": 79, "magnetic_order": "none"}, "notes_on_the_results": {"notes": ["The mean ε₁ first rises through zero at 0.88 eV, but with an ε₂ of 20 that is too damped to count as a plasmon. The lowest zero that is sharp, or has little loss, is the plasmon at 11.41 eV.", "Up to 8 eV, the mean ε₂ of the transitions between bands has a local peak of 39 at 1.3 eV. It is already over 1 at 0.3 eV, the lowest energy that is looked at, so no onset is given. A clear window, in which it stays under 1 just above the plasmon, is looked for only where the plasmon lies under 5 eV.", "The absorption of a small sphere of it in water has no strong, clear peak between 0.5 and 5 eV, but rises to 72 μm² per μm³ by 5 eV. The sphere's plasmon needs ε₁ near −3.5 and a small ε₂.", "From 2.94 eV to 3.61 eV, ε₁ is negative for one polarisation and positive for another, and that is the widest of several such stretches. But to count as hyperbolic it has to be larger in size than ε₂ in both, and no such range is 0.05 eV wide. Within that stretch it comes nearest at 3.12 eV, where ε is 0.44 + 11i across c and −0.47 + 12i along c."]}, "run_times": {"this_property": ["r²SCAN single point with independent-particle optics (9 atoms, 294 k-points, 147-point k-mesh for the optics, 175 bands, k·p interpolation between the k-points): 55 s on 4 vCPUs (AMD EPYC)."]}}